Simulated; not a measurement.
{"formula": "MgGeN2", "space_group": "I-42d", "property": "doping limits", "method": {"name": "r²SCAN supercells of the charged native defects, at one k-point, corrected for their size, and set against HSE06's band edges", "program": "VASP 6.6.1, with our DFT code for the band edges and the permittivity, and pydefect 0.10.1 for the correction", "known_error": "Where two crystals' limits differed by 0.75 eV or more, the one with the lower value had reached the higher measured carrier density in 26 of 26 p-type pairs, mostly against three oxides, and 36 of 47 n-type ones, and in wide gaps the limits can be too hopeful by 0.7 eV or more."}, "notes": ["The limits are from vacancies of Mg, Ge and N; interstitial Mg, Ge and N; the antisites N on Mg, N on Ge, Mg on N, Ge on N, Ge on Mg and Mg on Ge. Net charges are in brackets, with any spin. With its electrons paired, each is taken at its usual charges, or, if it has none, at growing charges of both signs, up to one that is too great for it, and beyond 4 only as far as its ions' full charges lead. Unpaired electrons are tried where one of those states has a level for them. A listed state needn't be the defect's stable one anywhere in the gap, and at a high charge may include carriers that the host traps beside it. The supercell has 80 atoms, and its images lie 9.8 Å apart. There, at one mean-value k-point, away from Γ, VASP relaxed 113 defect structures with PBEsol, and then, with r²SCAN, each defect's best at each charge that it held. A relaxation stops, often at its first step in the second functional, once it is predicted to gain under 4 meV more in the first or 8 meV in the second, and that gain is counted. One that runs out of steps may have up to 50 meV left. The size correction (after Kumagai and Oba) uses a static permittivity of 8.3 to 9.7 by axis.", "A limit is the Fermi level at which the first of these native defects costs nothing, and says nothing of whether a dopant dissolves or is shallow.", "The remaining notes are on the crystal's structure and ground state.", "The gap in r²SCAN is typically 20 to 30% too narrow, by our tests."], "structure": {"cell": {"a": 4.681, "c": 8.559}, "sites": [["Mg", "4a", 0, 0, 0], ["Ge", "4b", 0, 0, 0.5], ["N", "8d", 0.2889, 0.25, 0.125]], "relaxed_in": "r²SCAN", "starting_structure": "a calculated one from the Alexandria database"}, "values": {"host_band_gap_eV": 3.96, "p_type_limit_above_valence_band_eV": 1.17, "n_type_limit_below_conduction_band_eV": 0.5, "growth_for_these_limits": "the one that needs the least gas"}, "ground_state": {"method": "r²SCAN", "program": "our DFT code", "energy_above_hull_meV_per_atom": 27, "magnetic_order": "none"}, "notes_on_the_results": {"notes": ["Aligned by the mean electrostatic potential, HSE06's valence-band top lies 0.58 eV below r²SCAN's, and its conduction-band bottom 0.17 eV above r²SCAN's, whose gap is 3.21 eV with the supercell's settings. The chemical potentials are bounded by the crystal's competing phases, calculated in our DFT code with r²SCAN at 0 K, and by N₂ at 1000 K and 1 bar, with free energies from CODATA and the NIST-JANAF tables. Any lower form of its own formula is ignored.", "p-type limit: 1.17 eV, counted from the valence-band top into the gap. With the Fermi level there, Ge on Mg (2+) costs nothing. This is with chemical potentials, counted from the elements at 0 K, of −0.89 eV for Mg, 0.00 eV for Ge and −0.97 eV for N, in equilibrium with elemental Ge and solid Mg₃N₂ from the Materials Project. By these energies the crystal can't form from N₂ at 1000 K and 1 bar (−1.03 eV for N), so the growth that needs the least of that gas is taken, whether or not it is the best. For p-type doping it is usually the worst.", "In that growth, with the Fermi level at the valence-band top, the formation energies, in the order in which the donors would pin it, are −2.34 eV for Ge on Mg (2+), −0.74 eV for the N vacancy (2+, spin 1/2), −0.71 eV for interstitial Mg (2+), −1.02 eV for the N vacancy (3+), −0.31 eV for the N vacancy (+), −0.52 eV for Mg on N (3+), −0.16 eV for Mg on N (4+, spin 1/2), 0.30 eV for interstitial Ge (4+), 0.44 eV for Mg on N (5+), 0.81 eV for Ge on N (4+, spin 1/2), 1.22 eV for Ge on N (5+), 1.30 eV for interstitial Ge (3+, spin 1/2), 1.71 eV for Ge on N (3+), 1.50 eV for Mg on N (2+, spin 1/2), 2.44 eV for interstitial N (3+), 0.98 eV for Ge on Mg (+, spin 1/2), 2.39 eV for Ge on N (2+, spin 1/2), 2.43 eV for interstitial N (2+, spin 1/2), 2.70 eV for interstitial Ge (2+), 5.63 eV for N on Mg (3+), 5.53 eV for N on Mg (2+, spin 1/2), 3.18 eV for Ge on N (+, spin 1), 3.20 eV for interstitial N (+, spin 1), 3.38 eV for interstitial Mg (+, spin 1/2), 3.56 eV for Mg on N (+), 5.15 eV for interstitial Ge (+, spin 1/2), 6.26 eV for N on Ge (+) and 6.33 eV for N on Mg (+). Where a defect costs more at a greater charge, by these energies it never takes that charge with the Fermi level in the gap. For a lower form of Ge on N (5+) and Ge on N (7+) there is only a rough estimate from PBEsol, by which each would pin the Fermi level later. Ge on Mg (2+) has 4 N at 1.93 Å, where Mg had 4 N at 2.08 Å.", "n-type limit: 0.50 eV, counted from the conduction-band bottom into the gap. With the Fermi level there, Mg on Ge (2−) costs nothing. This is in the same growth.", "In that growth, with the Fermi level at the conduction-band bottom, the formation energies, in the order in which the acceptors would pin it, are −1.00 eV for Mg on Ge (2−), 1.53 eV for the Mg vacancy (2−), 4.70 eV for the Ge vacancy (4−), 1.27 eV for Mg on Ge (−, spin 1/2), 2.93 eV for the N vacancy (2−, spin 1/2), 4.40 eV for the N vacancy (3−, spin 1), 4.82 eV for the Ge vacancy (3−, spin 1/2), 1.72 eV for the N vacancy (−), 5.84 eV for interstitial N (3−), 7.21 eV for N on Mg (3−), 7.64 eV for N on Ge (3−), 10.31 eV for Mg on N (4−, spin 1/2), 5.41 eV for interstitial N (2−, spin 1/2), 8.68 eV for Mg on N (3−), 6.60 eV for N on Mg (2−, spin 1/2), 6.98 eV for N on Ge (2−, spin 1/2), 3.53 eV for the Mg vacancy (−, spin 1/2), 3.63 eV for Ge on N (−), 3.65 eV for interstitial N (−), 7.59 eV for Mg on N (2−, spin 1/2), 7.14 eV for N on Mg (−), 7.28 eV for Mg on N (−, spin 1) and 7.96 eV for N on Ge (−). Where a defect costs more at a greater charge, by these energies it never takes that charge with the Fermi level in the gap. Mg on Ge (2−) has 4 N at 2.02 Å, where Ge had 4 N at 1.87 Å.", "HSE06 often falls short in a gap this wide. DD-RSH-CAM, a hybrid whose exact exchange follows the crystal's screening in r²SCAN, puts the band edges 4.6 eV apart, by our DFT code and without spin–orbit coupling. With its edges in place of HSE06's, the same defects would give a p-type limit of 1.67 eV and an n-type limit of 0.65 eV. In our tests on four oxides and nitrides, published n-type limits lay within about 0.2 eV of DD-RSH-CAM's, and three p-type ones between the two hybrids'.", "N on Ge (3+) and N on Ge (2+) are left out, since each doesn't hold that charge here, and takes electrons from the valence band or from distant atoms. N on Mg (5−), N on Mg (4−), N on Ge (5−), N on Ge (4−), Ge on N (3−) and Ge on N (2−) are left out, since each doesn't hold that charge here, and gives electrons to the conduction band or to distant atoms. Whether a defect holds a charge was tested only in PBEsol or r²SCAN, so a state that is left out might be held with the Fermi level between r²SCAN's band edge and HSE06's. A hole or an electron in a wide orbital that is made of a band's own states is taken to move with that band's edge from r²SCAN to HSE06. The formation energies above include that change, which is 0.17 eV for interstitial Mg (+, spin 1/2), 0.17 eV for the N vacancy (3−, spin 1) and 0.17 eV for the N vacancy (2−, spin 1/2).", "The remaining notes are on the crystal's structure and ground state.", "The crystal lies 27 meV per atom above another structure of this formula, one from the Materials Project in space group Pna2_1."]}, "run_times": {"this_property": ["Our DFT code, r²SCAN single point (8 atoms, 5×5×5 k-mesh): 5 s on 4 vCPUs (AMD EPYC).", "Our DFT code, HSE06 single point with band energies (8 atoms, 75 k-points, bands at 2 k-points): 18 s on 16 vCPUs (AMD EPYC).", "Our DFT code, r²SCAN single point with band energies (8 atoms, 6×6×6 k-mesh, bands at 4 k-points): 6 s on 4 vCPUs (AMD EPYC).", "Our DFT code, r²SCAN DFPT Γ-point phonons, permittivity and Born charges with their ground state (8 atoms, 5×5×5 k-mesh, further k-points of its own for the field's response): 35 s on 4 vCPUs (AMD EPYC).", "pydefect, finite-size charge corrections, 169 runs: 2 to 4 s each on 4 vCPUs, summing to 6.7 min.", "Our DFT code, r²SCAN DFPT permittivity and Born charges with their ground state (8 atoms, 5×5×5 k-mesh, further k-points of its own for the field's response): 15 s on 4 vCPUs (AMD EPYC).", "Our DFT code, RPA@r²SCAN dielectric matrix at one q-point with its ground state (8 atoms, 9 k-points, 842 empty bands, 150 eV screening cutoff): 26 s on 4 vCPUs (AMD EPYC).", "Our DFT code, DD-RSH-CAM single point (8 atoms, 75 k-points): 12 s on 16 vCPUs (AMD EPYC).", "Our DFT code, DD-RSH-CAM's screened stand-in single point with band energies (8 atoms, 75 k-points, bands at 2 k-points): 21 s on 16 vCPUs (AMD EPYC).", "Its runs, timed or not, include those on the perfect crystal, and any on an element, but not those behind its hull of competing phases."]}}